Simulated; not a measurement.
{"formula": "CaPbInCl5", "space_group": "C2/c", "property": "relaxed structure and formation energy", "method": {"name": "r²SCAN+rVV10", "program": "dft"}, "notes": ["A learned potential took the relaxation's first steps, and DFT finished it. No distortion of lower symmetry was looked for, except any that an order of spins or orbitals brings, so the crystal may be unstable against one.", "The values with spin–orbit coupling rest on a further run, with no atom moved. All the others leave it out. In our tests on four compounds of Pb, formation energies lay 0.12 eV per atom below measured enthalpies on average without the coupling, and 0.03 below with it.", "The hull is built from a list of measured and predicted phases of these elements, in the same method. Most of those were relaxed by a learned potential and then loosely by DFT, which in a few left the potential's cell as it was.", "Without spin–orbit coupling, which lowers free atoms of Tl, Pb, Bi and Po, the cohesive energy is too high.", "A label such as Cl1 counts that element's sites, in the structure's order.", "The formation energy is relative to fcc Ca, fcc Pb, fcc In and Cl₂ molecules.", "Our list of phases has no other structure of this formula, so none was compared.", "Without spin–orbit coupling, the gap in r²SCAN+rVV10 of a halide of Tl or Pb is typically about 10% too narrow.", "With spin–orbit coupling a gap in r²SCAN+rVV10 is usually too narrow, so it needn't be nearer the real one than the gap without."], "values": {"formation_energy_eV_per_atom": -1.756, "energy_above_hull_meV_per_atom": 99, "cohesive_energy_eV_per_atom": 3.57, "band_gap_eV": 3.48, "gap_is_direct": true, "least_direct_gap_eV": 3.48, "density_g_per_cm3": 3.49, "volume_Å3_per_atom": 32.07, "magnetic_order": "none", "formation_energy_with_spin_orbit_eV_per_atom": -1.716, "band_gap_with_spin_orbit_eV": 2.92, "least_direct_gap_with_spin_orbit_eV": 2.98, "dimensions_of_bonding": 3, "is_polar": false, "nearest_neighbours_Å": {"Ca–Cl": 2.72, "Pb–Cl": 2.72, "In–Cl": 3.04}, "neighbours": {"Ca": "6 Cl (4 at 2.72 and 2 at 2.79 Å) [CaCl₆ octahedron, angles 77 to 103°]", "Pb": "5 Cl (2 at 2.72, 2 at 2.84 and 1 at 3.23 Å) [2 more Cl at 3.45 Å]", "In": "7 Cl (5 at 3.04 to 3.23 and 2 at 3.65 Å)", "Cl1": "2 Ca at 2.79 Å, 1 In at 3.04 Å and 1 Pb at 3.23 Å", "Cl2": "1 Pb at 2.72 Å, 1 Ca at 2.72 Å and 1 In at 3.65 Å", "Cl3": "1 Ca at 2.72 Å, 1 Pb at 2.84 Å and 2 In at 3.13 and 3.23 Å"}, "shortest_distances_of_other_pairs_Å": {"Ca–Pb": 3.84}, "lowest_mixture_of_other_formulas": [{"formula": "PbCl2", "space_group": "Pnma", "share_of_atoms": 0.375, "formation_energy_eV_per_atom": -1.464, "structure_is_from": "the Materials Project"}, {"formula": "CaCl2", "space_group": "Pbca", "share_of_atoms": 0.375, "formation_energy_eV_per_atom": -2.808, "structure_is_by_analogy": true}, {"formula": "In7Cl9", "space_group": "Pa-3", "share_of_atoms": 0.222, "formation_energy_eV_per_atom": -1.137, "structure_is_from": "the Materials Project"}, {"formula": "In", "share_of_atoms": 0.028}], "energy_above_that_mixture_meV_per_atom": 99}, "structure": {"cell": {"a": 10.081, "b": 11.288, "c": 9.817, "beta": 113.26}, "sites": [["Ca", "4c", 0.25, 0.25, 0], ["Pb", "4e", 0, 0.5119, 0.25], ["In", "4e", 0, 0.068, 0.25], ["Cl", "4e", 0, 0.7983, 0.25], ["Cl", "8f", 0.0367, 0.3424, 0.0717], ["Cl", "8f", 0.1983, 0.0283, 0.0768]], "relaxed_in": "r²SCAN+rVV10", "before_relaxation": {"source": "a calculated one from the Alexandria database", "space_group": "C2/c", "cell": {"a": 10.257, "b": 11.641, "c": 10.175, "beta": 113.81}, "sites": [["Ca", "4c", 0.25, 0.25, 0], ["Pb", "4e", 0, 0.5028, 0.25], ["In", "4e", 0, 0.0541, 0.25], ["Cl", "4e", 0, 0.7852, 0.25], ["Cl", "8f", 0.0455, 0.3394, 0.0812], ["Cl", "8f", 0.2003, 0.034, 0.0749]]}}, "notes_on_the_results": {"notes": ["Through its 6 Cl, Ca shares edges with 2 Pb and 4 In, and corners with 2 Ca (Ca–Cl–Ca 157°) and 2 Pb. Through its 5 Cl, Pb shares edges with 2 Ca and 1 In, and corners with 2 Ca and 5 In. Through its 7 Cl, In shares edges with 4 Ca, 1 Pb and 2 In, and corners with 5 Pb.", "The CaCl₂ in the mixture lies 10 meV per atom below a measured form, which is in space group Pnnm (COD 1011280).", "No moments survive from a start with parallel spins.", "The band gap is direct, at Γ."], "on_the_method": {"known_error": "On compounds with a large volume per atom in our tests, it missed measured formation enthalpies by 0.06 eV per atom and volumes by 1.7% on average. Its competing phases and elements may have used any of our builds. Put on one zero, their energies agreed within 0.13 meV per atom in nine of ten, but about one magnetic run in fifty ended in another state."}}, "run_times": {"relaxation_and_ground_state": ["The learned potential PET-MAD, first guess at the structure, which DFT may not use (16 atoms): 16 s on 4 vCPUs (AMD EPYC).", "r²SCAN+rVV10 single point, 2 runs (16 atoms): 9 s (16 k-points) and 16 s (18 k-points, spin-polarised) on 4 vCPUs (Intel Xeon).", "r²SCAN+rVV10 relaxation, 2 runs (16 atoms): 15 s (96 k-points, 2 steps) and 19 s (18 k-points, 8 steps) on 16 vCPUs (Intel Xeon).", "r²SCAN+rVV10 single point with band energies, 2 runs (16 atoms, 3×3×3 k-mesh): 16 s (bands at 16 k-points) and 19 s (bands at 55 k-points) on 16 vCPUs (Intel Xeon).", "r²SCAN+rVV10+SOC single point with band energies, 2 runs (16 atoms, 16 k-points): 26 s (bands at 10 k-points) and 26 s (with a search for the band edges over many further k-points) on 16 vCPUs (Intel Xeon).", "Together these used 35 vCPU-minutes."]}}